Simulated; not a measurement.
{"formula": "Ag2Bi2PdO6", "space_group": "C2/m", "property": "lattice thermal conductivity", "of": {"temperature_K": 300}, "method": {"name": "harmonic phonons by finite displacements in r²SCAN", "program": "Our DFT code for the forces and phonopy 4.13 for the interpolation, with our own scripts for the force constants and sums", "known_error": "In our tests of r²SCAN, 11 of 136 crystals with a measured structure had an imaginary mode, and in 7 crystals whose lowest mode was at 20i to 73i cm⁻¹, VASP's lay within 9 cm⁻¹ of it."}, "notes": ["Wavevectors q are in the reciprocal axes of the conventional cell.", "The vibrations are calculated without spin–orbit coupling, which can shift them with such heavy atoms.", "The remaining notes are on the crystal's structure and ground state.", "r²SCAN puts Cu's and Ag's filled d levels too high, so such a compound's gap is typically 0.8 to 1.5 eV too narrow, and can close."], "caution": "Some of these results are doubtful; see the notes after them.", "values": {"conductivity_W_per_m_K": null}, "structure": {"cell": {"a": 5.729, "b": 10.833, "c": 6.19, "beta": 94.27}, "sites": [["Ag", "4g", 0, 0.1335, 0], ["Bi", "4h", 0, 0.3434, 0.5], ["Pd", "2c", 0, 0, 0.5], ["O", "4i", 0.3211, 0, 0.6614], ["O", "8j", 0.1304, 0.136, 0.3197]], "relaxed_in": "r²SCAN", "starting_structure": "a calculated one from the Alexandria database"}, "ground_state": {"method": "r²SCAN", "program": "our DFT code", "energy_above_hull_meV_per_atom": 140, "magnetic_order": "none"}, "notes_on_the_results": {"notes": ["No conductivity was calculated, since the Boltzmann equation needs every phonon to be real.", "There are imaginary modes at 6 of the 6 wavevectors that were calculated. The lowest calculated mode is 137i cm⁻¹ at q = (0, 0, 1/2). It has 82% of its kinetic energy on O and 16% on Bi. O moves furthest. So the crystal would distort at 0 K, unless zero-point motion prevents it. Heat can make such a structure stable, which harmonic phonons can't show."]}, "run_times": {"this_property": ["Our DFT code, r²SCAN single point, 91 runs: from 10 s (11 atoms, 288 k-points) to 90 s (22 atoms, 144 k-points) on 16 vCPUs, summing to 73 min.", "Our DFT code, r²SCAN DFPT permittivity and Born charges with their ground state (11 atoms, 120 k-points, further k-points of its own for the field's response): 46 s on 16 vCPUs (Intel Xeon).", "phonopy, phonon spectrum and thermal properties from given force constants (11 atoms): 5 s on 4 vCPUs (AMD EPYC).", "phonopy, phonon density of states from given force constants (11 atoms): 3 s on 4 vCPUs (AMD EPYC).", "Together these used 20 vCPU-hours."]}}